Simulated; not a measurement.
{"material": "amorphous SiO₂/largely crystalline HfO₂ with an oxide layer of 75% Nd and 25% Sm", "family": "dipole layers between amorphous silica and largely crystalline hafnia", "design": {"dopant": "Sm", "codopant": "Nd", "share": 75}, "added_cations_1e14_per_cm2": {"Nd": 5.44, "Sm": 1.81}, "method": "Learned potentials made this structure. NEP89 quenched the two films, and PET-MAD relaxed them, and then, with every mass set to 25 u, melted the middle of the stack at 5000 K, held it at 3200 K for 4.5 ps, cooled it to 1400 K in 9 ps and then to 100 K, and relaxed it. r²SCAN in our DFT code at 500 eV (PAW, Γ point, dipole correction) then relaxed it for up to 12 steps, towards 0.12 eV/Å. Atoms tagged 0 stayed where the potentials put them, and those tagged 2 moved as one body. The undoped stacks' and crystalline oxides' values were calculated beforehand in our DFT code, with the same PAW files. A threshold shift is the vacuum step of a blank, which is the same stack with a layer of HfO₂, less this stack's. The learned potential is poor for open 4f shells, so it melted La in place of Nd, and only the DFT relaxation tells the two apart. There Nd is trivalent, with its 4f electrons held in the core, so their levels are left out of the gap. The learned potential is poor for open 4f shells, so it melted Y in place of Sm, and only the DFT relaxation tells the two apart. There Sm is trivalent, with its 4f electrons held in the core, so their levels are left out of the gap.", "check_against_measurements": "This method missed its check: for six elements, differences between mean shifts were 0.32 V off, where 0.25 was allowed and predicting no change gives 0.44. That supports a large change's direction, and not its size. The other quantities are unchecked. No measured shift was compared for Nd. No measured shift was compared for Sm.", "limits": "There is no silicon channel, gate metal or fixed charge, and the layer was put at the interface by hand. The potentials have no explicit long-range electrostatics. PET-MAD's energies favour large dipoles more than r²SCAN's do, so it probably exaggerates differences between layers. The slab's free faces can set its gap. The melt's height is fixed by an assumed volume for each oxide, which the added thickness mostly repeats.", "note": "This is one small glass. Its step scatters from glass to glass by 0.6 to 1.2 V, depending on the layer, so only the mean of many is a prediction. A state's shares are as our DFT code divides it among the atoms, and another division would give other shares.", "caution": "Some of these results are doubtful; see the notes after them.", "zero_of_the_shifts": "The blank only adds HfO₂ to HfO₂, which should shift nothing, yet its vacuum step lies 0.26 ± 0.05 V from that of the stack with no layer, for an unknown cause. So the zero of these shifts is unsure by about that much, and those from the blank were mostly more negative than the measured ones.", "threshold_shift_of_all_cells_V": {"mean": -0.48, "standard_error": 0.07, "cells": 128, "mean_from_the_stack_with_no_layer": -0.215}, "r2SCAN": {"vacuum_step_hafnia_less_silica_eV": -0.308, "slab_gap_eV": 4.38, "highest_filled_state_shares": {"Si": 0.03, "O": 0.94, "Hf": 0.01, "Nd": 0.01, "Sm": 0.01}, "lowest_empty_state_shares": {"Si": 0.0, "O": 0.48, "Hf": 0.5, "Nd": 0.02, "Sm": 0.0}, "threshold_shift_V": -0.088, "largest_force_left_eV_per_angstrom": 0.599, "dopants": {"Nd": {"effective_coordination_number": 6.58, "oxygen_bond_angstrom": 2.426, "share_of_its_oxygens_on_Si": 0.47, "share_of_its_oxygens_on_Hf": 0.62}, "Sm": {"effective_coordination_number": 6.56, "oxygen_bond_angstrom": 2.418, "share_of_its_oxygens_on_Si": 0.43, "share_of_its_oxygens_on_Hf": 0.71}}, "Si_O_Si_bridges": 41, "oxygens_on_one_Si": 14, "O_O_bonds": 0}, "structure_from_the_learned_potentials": {"cell_angstrom": [10.5, 10.5, 30.0], "elements": "Si O O Si Si Si Si O O Si Si O Si O O O O O O Si O O Si O O O O Si O Si O Si O O O O O O Si O O O Si O Si O Si Si O Si O Si Si O O Si O O O O O O O Si O Si O O O O O O O O O O Hf O O O O O O Hf Hf O Hf Hf Hf Hf O Hf O O Hf Hf Hf O O O O O O Hf Hf O O O O O O O Hf O O Hf O O O O O Hf O Hf O O O O O O O Hf O Hf O Hf Hf O O O Hf O Hf Hf Nd Nd Sm Nd O O Nd Sm O O O Nd O O O O O Nd O O", "tags": "11100111110010101000110110011010100010101011100001110010100110110111010111121121121111111211121121112122112111212211122121112212122112112111221111111111111111111111", "positions_angstrom": [[10.354, 0.22, 13.546], [4.062, 3.978, 11.001], [2.608, 7.921, 12.414], [3.596, 3.694, 6.522], [5.059, 10.08, 8.342], [7.599, 4.58, 12.2], [2.391, 5.458, 14.815], [10.436, 9.598, 12.206], [10.488, 1.539, 12.591], [1.433, 7.16, 11.532], [6.963, 6.134, 8.109], [6.933, 4.547, 8.4], [10.18, 9.2, 10.671], [4.485, 0.013, 5.132], [4.615, 2.991, 13.627], [4.47, 0.942, 7.646], [2.694, 10.429, 11.747], [0.477, 1.61, 7.789], [4.698, 9.013, 7.194], [1.615, 8.083, 6.981], [3.115, 5.18, 13.317], [10.176, 5.701, 9.278], [4.222, 6.594, 6.475], [0.155, 3.936, 11.374], [7.64, 3.642, 10.849], [10.227, 4.294, 7.131], [6.672, 10.283, 8.508], [2.686, 9.458, 13.049], [2.27, 2.809, 12.515], [5.058, 1.201, 6.128], [8.341, 3.813, 13.474], [3.952, 9.093, 5.73], [10.048, 10.417, 9.629], [4.401, 7.62, 5.194], [2.312, 8.982, 5.772], [0.42, 6.954, 6.908], [5.91, 6.493, 16.298], [8.428, 6.353, 7.407], [4.184, 3.097, 9.586], [5.656, 6.439, 7.217], [7.269, 9.226, 17.116], [4.059, 3.789, 8.07], [3.835, 0.522, 10.762], [3.267, 1.776, 9.886], [7.142, 3.236, 9.336], [4.502, 2.638, 5.678], [7.608, 0.792, 7.61], [0.862, 3.185, 7.606], [8.03, 2.126, 8.481], [7.495, 7.353, 10.869], [0.292, 6.747, 12.551], [0.766, 4.809, 10.129], [9.959, 5.845, 7.647], [2.048, 3.235, 6.506], [0.892, 8.177, 10.353], [10.395, 0.1, 8.043], [6.829, 7.008, 9.462], [1.39, 3.783, 9.033], [3.802, 5.15, 5.874], [4.29, 9.82, 9.721], [5.116, 0.906, 11.626], [8.996, 0.065, 7.18], [2.868, 4.185, 15.698], [3.62, 3.718, 12.587], [0.916, 9.347, 7.782], [0.662, 2.993, 12.611], [5.709, 2.561, 9.532], [6.518, 7.999, 11.976], [6.688, 1.162, 6.293], [1.896, 5.831, 10.698], [2.917, 7.122, 7.39], [8.161, 6.033, 11.625], [2.021, 6.003, 18.043], [9.245, 2.534, 19.741], [8.686, 9.896, 20.078], [6.744, 0.28, 24.868], [8.326, 10.412, 15.757], [6.798, 1.053, 14.994], [8.674, 6.057, 23.228], [6.534, 4.712, 19.088], [4.11, 2.686, 20.622], [9.938, 4.016, 22.487], [4.714, 7.324, 18.724], [7.373, 3.068, 18.27], [9.659, 7.579, 19.145], [7.899, 3.792, 16.428], [4.332, 1.732, 18.817], [6.104, 6.497, 19.921], [0.07, 2.408, 21.436], [5.272, 5.857, 23.738], [9.139, 7.555, 21.144], [5.585, 2.381, 21.944], [2.815, 3.217, 18.168], [3.585, 9.448, 23.696], [6.716, 10.188, 20.137], [10.35, 5.952, 21.925], [7.611, 7.635, 22.522], [3.168, 0.279, 20.46], [9.751, 6.651, 17.362], [3.24, 0.557, 17.542], [6.657, 4.858, 24.712], [1.449, 9.994, 14.039], [0.377, 7.558, 22.992], [5.504, 9.899, 23.678], [2.83, 7.202, 19.636], [6.462, 8.376, 20.933], [7.418, 2.723, 22.779], [6.291, 6.04, 21.922], [3.728, 5.376, 20.066], [3.552, 7.787, 21.387], [1.996, 2.52, 22.613], [9.448, 8.586, 15.632], [2.749, 0.592, 22.441], [6.07, 7.928, 23.848], [8.22, 1.227, 17.504], [9.615, 0.736, 18.814], [0.818, 5.868, 15.124], [6.39, 0.312, 22.061], [4.63, 4.144, 22.715], [10.438, 9.277, 18.153], [3.518, 6.588, 24.24], [2.946, 4.14, 21.546], [2.576, 8.546, 17.985], [1.856, 10.181, 18.958], [8.553, 9.314, 23.14], [9.897, 0.848, 22.583], [6.826, 8.448, 14.735], [8.909, 2.444, 24.818], [0.125, 3.706, 16.918], [1.845, 5.683, 22.206], [4.465, 1.334, 23.265], [1.051, 4.355, 18.539], [5.52, 2.739, 17.491], [8.187, 0.973, 23.699], [6.208, 4.979, 12.958], [10.235, 9.369, 21.837], [8.311, 4.1, 23.913], [5.336, 10.337, 18.758], [1.058, 8.296, 20.228], [0.539, 0.485, 20.469], [2.468, 7.716, 22.996], [1.463, 9.647, 22.744], [7.776, 7.329, 16.522], [9.596, 4.5, 15.295], [9.03, 7.77, 13.43], [1.739, 2.027, 15.999], [6.481, 3.179, 14.688], [6.28, 10.267, 13.056], [7.665, 7.18, 18.784], [3.15, 6.803, 15.404], [4.809, 9.068, 16.961], [0.936, 7.718, 16.433], [8.738, 8.395, 10.708], [10.19, 0.836, 15.176], [0.447, 3.53, 14.136], [5.171, 6.941, 13.847], [6.409, 1.848, 19.964], [4.085, 9.391, 13.894], [10.44, 5.734, 19.845], [8.703, 10.235, 13.656], [0.844, 1.187, 17.99], [4.291, 5.039, 17.437], [8.474, 6.108, 14.986], [1.35, 3.514, 20.349]]}, "structure_after_r2SCAN": {"cell_angstrom": [10.5, 10.5, 30.0], "elements": "Si O O Si Si Si Si O O Si Si O Si O O O O O O Si O O Si O O O O Si O Si O Si O O O O O O Si O O O Si O Si O Si Si O Si O Si Si O O Si O O O O O O O Si O Si O O O O O O O O O O Hf O O O O O O Hf Hf O Hf Hf Hf Hf O Hf O O Hf Hf Hf O O O O O O Hf Hf O O O O O O O Hf O O Hf O O O O O Hf O Hf O O O O O O O Hf O Hf O Hf Hf O O O Hf O Hf Hf Nd Nd Sm Nd O O Nd Sm O O O Nd O O O O O Nd O O", "tags": "11100111110010101000110110011010100010101011100001110010100110110111010111121121121111111211121121112122112111212211122121112212122112112111221111111111111111111111", "positions_angstrom": [[9.997, 0.47, 13.229], [4.113, 3.979, 10.906], [2.922, 7.849, 12.29], [3.596, 3.694, 6.522], [5.059, 10.08, 8.342], [7.695, 4.592, 12.093], [2.585, 5.552, 14.611], [10.478, 9.724, 12.209], [10.4, 1.691, 12.258], [1.632, 7.235, 11.456], [6.963, 6.134, 8.109], [6.933, 4.547, 8.4], [10.325, 9.248, 10.651], [4.485, 0.013, 5.132], [4.628, 2.924, 13.552], [4.47, 0.942, 7.646], [2.762, 10.409, 11.844], [0.477, 1.61, 7.789], [4.698, 9.013, 7.194], [1.615, 8.083, 6.981], [3.229, 5.191, 13.107], [10.223, 5.787, 9.258], [4.222, 6.594, 6.475], [0.203, 4.132, 11.333], [7.727, 3.608, 10.785], [10.227, 4.294, 7.131], [6.672, 10.283, 8.508], [2.857, 9.336, 13.079], [2.321, 2.799, 12.359], [5.058, 1.201, 6.128], [8.458, 3.892, 13.367], [3.952, 9.093, 5.73], [10.085, 10.46, 9.633], [4.401, 7.62, 5.194], [2.312, 8.982, 5.772], [0.42, 6.954, 6.908], [6.157, 5.834, 15.635], [8.428, 6.353, 7.407], [4.204, 3.054, 9.547], [5.656, 6.439, 7.217], [7.374, 9.297, 17.009], [4.059, 3.789, 8.07], [3.812, 0.509, 10.749], [3.246, 1.758, 9.854], [7.148, 3.229, 9.314], [4.502, 2.638, 5.678], [7.608, 0.792, 7.61], [0.862, 3.185, 7.606], [8.03, 2.126, 8.481], [7.623, 7.384, 10.781], [0.428, 6.962, 12.449], [0.841, 4.91, 10.06], [9.959, 5.845, 7.647], [2.048, 3.235, 6.506], [1.137, 8.367, 10.355], [10.395, 0.1, 8.043], [6.862, 7.072, 9.425], [1.39, 3.783, 9.033], [3.802, 5.15, 5.874], [4.256, 9.806, 9.702], [5.126, 0.967, 11.509], [8.996, 0.065, 7.18], [3.063, 4.288, 15.482], [3.703, 3.69, 12.478], [0.916, 9.347, 7.782], [0.724, 3.082, 12.449], [5.728, 2.526, 9.48], [6.746, 8.12, 11.929], [6.688, 1.162, 6.293], [2.003, 5.918, 10.566], [2.917, 7.122, 7.39], [8.254, 6.047, 11.516], [2.346, 6.069, 17.842], [9.565, 2.749, 19.291], [8.959, 10.057, 19.686], [7.074, 0.439, 24.392], [8.273, 10.506, 15.63], [6.604, 0.968, 15.01], [9.003, 6.216, 22.752], [6.832, 4.808, 18.874], [4.436, 2.865, 20.163], [10.268, 4.175, 22.01], [5.011, 7.471, 18.082], [7.682, 3.236, 18.074], [9.818, 7.64, 18.621], [8.267, 3.896, 16.263], [4.552, 1.915, 18.337], [6.224, 6.609, 19.562], [0.446, 2.578, 21.034], [5.601, 6.016, 23.261], [9.469, 7.72, 20.676], [5.929, 2.507, 21.458], [3.028, 3.307, 17.827], [3.914, 9.607, 23.22], [6.969, 10.267, 19.564], [10.661, 6.111, 21.455], [7.94, 7.794, 22.046], [3.406, 0.495, 19.963], [9.922, 6.692, 16.882], [3.469, 0.758, 17.007], [6.986, 5.017, 24.235], [1.711, 9.533, 14.169], [0.706, 7.717, 22.516], [5.834, 10.058, 23.201], [3.15, 7.457, 19.108], [6.74, 8.502, 20.452], [7.747, 2.882, 22.302], [6.631, 6.186, 21.508], [4.276, 5.648, 19.691], [3.886, 7.974, 20.893], [2.325, 2.679, 22.136], [9.31, 8.7, 15.324], [3.078, 0.751, 21.964], [6.399, 8.086, 23.372], [8.36, 1.286, 17.258], [9.877, 0.888, 18.45], [1.037, 5.963, 14.871], [6.719, 0.471, 21.584], [4.959, 4.303, 22.238], [10.612, 9.402, 17.694], [3.847, 6.747, 23.764], [3.326, 4.337, 21.083], [2.824, 8.742, 17.473], [2.105, 10.349, 18.485], [8.882, 9.473, 22.663], [10.226, 1.007, 22.107], [6.679, 8.378, 14.752], [9.238, 2.603, 24.341], [0.391, 3.75, 16.577], [2.174, 5.842, 21.729], [4.794, 1.493, 22.788], [1.226, 4.493, 18.172], [5.783, 2.993, 17.118], [8.516, 1.132, 23.222], [6.257, 4.957, 12.745], [10.555, 9.516, 21.359], [8.64, 4.258, 23.437], [5.471, 10.534, 18.339], [1.381, 8.466, 19.718], [0.825, 0.652, 20.002], [2.797, 7.875, 22.519], [1.792, 9.806, 22.268], [7.797, 7.283, 16.192], [9.788, 4.674, 15.087], [9.042, 7.898, 13.194], [1.944, 2.214, 15.642], [6.494, 3.528, 14.72], [6.199, 10.35, 12.993], [7.858, 7.169, 18.328], [3.412, 6.863, 15.153], [4.98, 9.363, 16.433], [1.089, 8.12, 15.832], [8.955, 8.33, 10.621], [10.243, 0.825, 14.804], [0.574, 3.531, 13.986], [5.262, 6.884, 13.593], [6.727, 1.951, 19.536], [4.314, 9.337, 13.84], [10.585, 5.831, 19.39], [8.457, 10.439, 13.362], [1.058, 1.276, 17.509], [4.504, 5.157, 17.149], [8.613, 6.224, 14.634], [1.674, 3.735, 19.959]]}, "notes_on_the_results": {"known_limit": "Where our DFT code holds a lanthanide's 4f shell in the core, it uses pslibrary's PAW files with an added f projector. That projector was set by agreement with VASP, so a repeat in VASP isn't wholly independent. "}, "run_times": ["melt and quench of 2 cells with the learned potential PET-MAD, 64 runs (164 atoms): 2,916 to 4,838 s each on 4 vCPUs (AMD EPYC, Intel Xeon).", "r²SCAN relaxation in our DFT code, 128 runs (164 atoms): 154 to 1,115 s each on 16 vCPUs (AMD EPYC, Intel Xeon).", "HSE06 single point in our DFT code, 4 runs (164 atoms): 474 to 1,267 s each on 16 vCPUs (AMD EPYC, Intel Xeon)."]}